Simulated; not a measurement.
{"material": "amorphous SrTiO₃", "defect": "Al in place of Ti", "method": "These results are calculated by density functional theory, in the hybrid HSE06 unless a key names another functional. The film is modelled by 6 periodic cells, with no surface, which were chosen from 8 for a low energy and a wide gap. First the learned potential PET-MAD-S 1.6 quenched them from the melt at about 60 K/ps, with springs to keep hot anions from pairing. r²SCAN then aged each by keeping whichever of over 100 local disturbances lowered it, and r²SCAN+rVV10 relaxed it to zero stress. Plain r²SCAN then relaxed its atoms once more. Each site is a random Ti atom of a cell. The film only relaxes about the defect, and isn't melted or annealed with it, so an impurity that was there during growth may be bonded otherwise. Our plane-wave PAW DFT code relaxed each charge at fixed volume and spin, first in r²SCAN (500 eV) from distorted starts and from the neighbouring charges' structures, and then in HSE06 (450 eV) from the best of those, at Γ. Spin–orbit coupling and zero-point motion are left out. Charged cells have Kumagai and Oba's correction, and vertical levels that of Gake et al., both in our own code, with the film's dielectric constants from perturbation theory in r²SCAN, at Γ in one to three of its cells.", "known_error": "In our tests, mostly on vacancies, H and main-group guests in oxides and nitrides, a site's thermodynamic level in HSE06 moved by 0.05 eV in VASP at the same structures (root mean square), by 0.2 in a cell four times as large, and by 0.2 with 60% more starts, which moved a mean of six sites by 0.1. Most hardly moved, and a few by 1 eV or more. Those starts moved HSE06's vertical levels by 0.4 eV, and formation energies in both HSE06 and r²SCAN by 0.2, apart from two sites in Si₃N₄. Where we compared them, HSE06's gaps of such cells lay from about 1.5 eV under measured ones (SiO₂ and AlN) to about 1 over (Nb₂O₅), so whether a level near an edge is in a real film's gap isn't settled.", "check_against_measurements": "In HSE06, eleven vertical levels in amorphous oxides were 0.9 eV from measured absorption, photoemission and detrapping energies (root mean square), which misses our bar of 0.6, though an absorption also has the attraction that these leave out. The error in a change was 1.2 eV, against 2.1 for predicting none. HSE06's thermodynamic levels in two silicate glasses failed against redox potentials in melts: under 80% of pairs were in order, and changes were worse than predicting none. A melt compensates each charge and these cells don't, and the errors follow the defect's charge, by about 1 eV for each unit.", "definitions": "A level is the Fermi level at which two relaxed charges are equal in energy, whatever barrier lies between them. A vertical level keeps the atoms of its first charge, and has no attraction between electron and hole. Each method's edges are its own highest filled and lowest empty levels of the same cell with nothing added. They can be tail states, and they and the film's own traps can lie on the miscoordinated atoms that a fast quench leaves. U is the level at which a charge gains an electron less that at which it loses one. It is given only at sites where every carrier is on or beside the defect, and the spin on the Al changes in both steps with no bond between anions made or broken, so its mean needn't be the difference of the mean levels. A carrier counts as spread if under about half of it lies in a sphere of 15 atoms' volume. So small a cell can't hold a shallow, hydrogen-like state. A state with no unpaired electron is spin-restricted. Each method has its own state of each charge, which is the lowest that it found, except that one with a spread carrier has to be 0.7 eV lower to count, and one with a carrier trapped elsewhere 0.5 eV. Charges that weren't tried can be lower, as the film itself can trap further carriers. A bond is any contact within 0.45 Å of the covalent radii's sum that no third atom bridges at over 80°. Formation energies have the Fermi level at the method's own valence edge, and exchange atoms with fcc Al and ω-Ti. They leave out what the glass itself gained, where undoing the defect shows a gain. If the Al held all the change, its formal valence would be the charge plus 4. An atom's spin or share is that in its Voronoi cell.", "charges_tried": ["0", "−1"], "site": "3 of 6", "place_angstrom": [8.45, 8.73, 8.5], "bonds_of_the_Ti_that_was_there_in_r2scan": "O at 1.78, O at 1.80, O at 1.82, O at 1.91 Å", "the_host_cells_atoms_by_number_of_bonds_in_r2scan": {"O": {"3": 5, "4": 50, "5": 7, "6": 1}, "Sr": {"6": 7, "7": 8, "8": 5, "9": 1}, "Ti": {"4": 3, "5": 11, "6": 7}}, "structure_before_relaxing_made_from_the_r2scan_host": {"lattice_angstrom": [[11.276, 0.061, 0.362], [0.058, 11.04, -0.125], [0.376, -0.13, 12.025]], "positions_angstrom": {"O1": [2.14, 9.88, 2.9], "O2": [3.63, 4.56, 11.23], "O3": [3.22, 4.97, 8.41], "O4": [2.1, 11.0, 0.43], "O5": [11.29, 9.67, 11.74], "O6": [5.73, 1.64, 10.66], "O7": [7.1, 1.14, 0.83], "O8": [6.98, 6.11, 3.68], "O9": [2.59, 9.4, 5.46], "O10": [4.28, 10.55, 9.58], "O11": [4.63, 5.08, 3.17], "O12": [5.54, 3.71, 0.81], "O13": [1.53, 6.75, 10.02], "O14": [5.35, 9.68, 12.7], "O15": [8.97, 7.04, 8.96], "O16": [0.37, 9.31, 8.55], "O17": [8.07, 4.92, 1.52], "O18": [10.39, 0.98, 8.86], "O19": [9.94, 7.05, 2.75], "O20": [-0.15, 11.78, 5.2], "O21": [0.63, 2.52, 0.6], "O22": [6.67, 8.73, 8.62], "O23": [0.37, 2.01, 3.26], "O24": [2.42, 8.28, 0.55], "O25": [10.29, 5.78, 11.93], "O26": [4.2, 2.72, 5.02], "O27": [6.93, 2.51, 6.36], "O28": [7.71, 4.92, 7.4], "O29": [10.54, 0.25, 1.98], "O30": [6.43, 3.23, 3.22], "O31": [10.13, 1.13, 11.49], "O32": [0.64, 5.27, 1.4], "O33": [10.93, 3.56, 9.68], "O34": [10.04, 6.41, 5.45], "O35": [6.11, 11.62, 7.82], "O36": [1.06, 6.45, 7.1], "O37": [7.2, 9.19, 2.48], "O38": [3.29, 2.39, 9.82], "O39": [5.06, 2.98, 8.04], "O40": [6.09, 7.84, 5.69], "O41": [0.86, 4.46, 4.18], "O42": [3.58, 0.94, 7.33], "O43": [8.44, 3.21, 11.34], "O44": [5.76, 6.49, 1.13], "O45": [10.09, 4.33, 3.09], "O46": [8.73, 1.11, 3.95], "O47": [5.36, 5.22, 5.94], "O48": [4.18, 8.35, 2.67], "O49": [6.08, 4.64, 9.6], "O50": [1.18, 0.4, 10.26], "O51": [10.3, 9.67, 4.11], "O52": [8.26, 2.51, 8.84], "O53": [4.23, 1.44, 2.59], "O54": [9.02, 9.31, 6.89], "O55": [5.28, 0.24, 5.3], "O56": [1.52, 2.73, 6.12], "O57": [1.11, 7.37, 3.73], "O58": [2.7, 3.57, 2.29], "O59": [9.91, 3.28, 6.23], "O60": [3.58, 7.83, 8.31], "O61": [3.52, 6.88, 4.87], "O62": [9.04, 9.82, 9.95], "O63": [7.53, 8.25, 11.92], "Sr64": [7.97, 4.18, 5.0], "Sr65": [3.69, 2.02, 12.33], "Sr66": [10.15, 5.21, 7.72], "Sr67": [8.67, 10.24, 0.58], "Sr68": [9.08, 2.47, 1.73], "Sr69": [6.44, 10.2, 10.55], "Sr70": [2.88, 4.71, 5.82], "Sr71": [5.87, 6.55, 7.92], "Sr72": [1.45, 1.84, 8.29], "Sr73": [8.78, 0.91, 6.92], "Sr74": [6.44, 11.49, 3.05], "Sr75": [0.22, 8.78, 1.76], "Sr76": [10.63, 7.65, 10.56], "Sr77": [1.16, 4.5, 11.0], "Sr78": [7.72, 5.71, 11.25], "Sr79": [2.66, 0.68, 4.68], "Sr80": [0.17, 8.72, 6.07], "Sr81": [8.3, 8.18, 4.55], "Sr82": [3.26, 5.99, 1.32], "Sr83": [2.47, 9.2, 10.27], "Sr84": [4.75, 9.56, 6.96], "Ti85": [6.33, 5.07, 2.27], "Ti86": [11.11, 6.03, 4.12], "Ti87": [11.38, 2.72, 5.44], "Ti88": [0.38, 0.63, 0.08], "Ti89": [5.36, 6.47, 4.74], "Ti90": [2.29, 6.6, 8.41], "Ti91": [4.55, 3.09, 3.28], "Ti92": [6.87, 2.4, 11.86], "Ti93": [0.91, 3.57, 2.28], "Ti94": [6.06, 8.39, 1.34], "Ti95": [9.81, 5.61, 1.68], "Ti96": [2.75, 8.32, 4.05], "Ti97": [10.36, 0.39, 3.93], "Ti98": [4.26, 4.02, 9.63], "Ti99": [9.67, 2.36, 10.08], "Ti100": [4.56, 1.1, 8.98], "Ti101": [6.92, 3.5, 8.09], "Ti102": [3.23, 9.59, 1.41], "Ti103": [5.26, 1.64, 6.4], "Ti104": [10.87, 10.64, 9.9], "Al105": [8.45, 8.73, 8.5]}}, "gap_in_hse06_ev": 4.63, "gap_in_r2scan_ev": 3.29, "levels": [{"charges": "0/−1", "above_valence_edge_in_hse06_ev": 0.92, "below_conduction_edge_in_hse06_ev": 3.71, "above_valence_edge_in_r2scan_ev": 0.55, "notes_on_hse06": ["Here the spin changes on the atoms beside the Al, and hardly on the Al itself."]}], "vertical_levels": [{"from_charge": "0", "to_charge": "−1", "above_valence_edge_in_hse06_ev": 2.33, "below_conduction_edge_in_hse06_ev": 2.3}, {"from_charge": "−1", "to_charge": "0", "above_valence_edge_in_hse06_ev": 0.02, "below_conduction_edge_in_hse06_ev": 4.61}], "states_in_hse06": [{"charge": "0", "unpaired_electrons": 1, "carriers": "on or beside the defect", "lowest_of_the_charges_tried_at_fermi_levels": "below 0.92 eV", "formation_energy_in_r2scan_ev": 3.08, "bonds_of_the_added_Al": "O at 1.74, O at 1.75, O at 1.76, O at 1.80 Å", "atoms_with_most_spin": [{"atom": "O54", "spin": 0.5, "from_the_added_atom_angstrom": 1.8, "bonds": "Al at 1.76, Sr at 2.66, Sr at 2.67, Sr at 2.85 Å"}, {"atom": "O22", "spin": 0.49, "from_the_added_atom_angstrom": 1.7, "bonds": "Al at 1.75, Sr at 2.44, Sr at 2.48, Sr at 2.68 Å"}], "other_minima": [{"uncorrected_energy_over_this_in_hse06_ev": -0.29, "unpaired_electrons": 1, "carriers": "some trapped elsewhere in the film"}], "unpaired_electrons_tried_in_either_method": [1], "starts": {"HSE06": 3, "r²SCAN": 10}, "largest_force_ev_per_angstrom": 0.036, "relaxed_positions_of_atoms_that_moved_over_0.15_angstrom": {"O3": [3.07, 4.87, 8.44], "O22": [6.84, 8.85, 8.44], "O54": [8.91, 9.29, 7.03], "Sr71": [6.04, 6.61, 7.85], "Al105": [8.56, 8.67, 8.65]}}, {"charge": "−1", "unpaired_electrons": 0, "lowest_of_the_charges_tried_at_fermi_levels": "above 0.92 eV", "formation_energy_in_r2scan_ev": 3.62, "correction_included_in_hse06_ev": 0.2, "bonds_of_the_added_Al": "O at 1.74, O at 1.75, O at 1.78, O at 1.89 Å", "unpaired_electrons_tried_in_either_method": [0], "starts": {"HSE06": 2, "r²SCAN": 7}, "largest_force_ev_per_angstrom": 0.029, "relaxed_positions_of_atoms_that_moved_over_0.15_angstrom": {"O3": [3.07, 4.87, 8.45], "Sr71": [6.05, 6.61, 7.91]}}]}